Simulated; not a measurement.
{"formula": "C2H20CuLi2N6O22P6", "space_group": "P-1", "property": "refractive index and optical absorption", "method": {"name": "r²SCAN+rVV10 by independent particles, moved to HSE06's gap, without excitons, local fields, phonons or spin–orbit coupling", "program": "dft", "known_error": "We have no test on magnets, and in our tests on 54 other crystals with direct gaps over 1.2 eV, it missed the refractive index measured below the gap by 3% on average."}, "notes": ["The onsets share the error of HSE06's gap. In our tests on nine magnetic oxides of copper, HSE06's gap was always wider than the measured one, by 1.4 eV on average.", "Coordinates of k are in the reciprocal axes of the conventional cell.", "The remaining notes are on the crystal's structure and ground state.", "r²SCAN binds monovalent Cu in oxides too weakly against divalent Cu and the metal, by about 0.1 eV for each Cu atom in our test against measurement. So it makes Cu₂O unstable against CuO and Cu, though the real one is stable.", "Without a U, the gap in r²SCAN+rVV10 of a compound with moments on an open d shell can be several times too narrow.", "r²SCAN+rVV10 can choose the wrong magnetic order, or give one to a crystal that really has none."], "caution": "Some of these results are doubtful; see the notes after them.", "structure": {"cell": {"a": 7.379, "b": 9.23, "c": 9.345, "alpha": 85.72, "beta": 71.87, "gamma": 71.29}, "sites": [["Li", "2i", 0.3213, 0.4436, 0.353], ["Cu", "1a", 0, 0, 0], ["C", "2i", 0.2558, 1.0033, 0.4558], ["P", "2i", 0.0721, 0.4868, 0.7115], ["P", "2i", 0.1757, 0.7066, 0.158], ["P", "2i", 0.2322, 0.6771, 0.8444], ["O", "2i", 0.0265, 0.338, 0.7973], ["O", "2i", 0.0461, 0.8128, 0.8799], ["O", "2i", 0.1171, 0.8771, 0.1453], ["O", "2i", 0.1228, 0.3906, 0.2776], ["O", "2i", 0.1751, 0.5282, 0.8237], ["O", "2i", 0.222, 0.4343, 0.5629], ["O", "2i", 0.2965, 0.6263, 0.9948], ["O", "2i", 0.3004, 0.6392, 0.2586], ["O", "2i", 0.3212, 0.0126, 0.8621], ["O", "2i", 0.3855, 0.2295, 0.0088], ["O", "2i", 0.4118, 0.6858, 0.7208], ["N", "2i", 0.2036, 0.0659, 0.3357], ["N", "2i", 0.2636, 0.0916, 0.5586], ["N", "2i", 0.3018, 0.8529, 0.4725], ["H", "2i", 0.1535, 0.1813, 0.3286], ["H", "2i", 0.1768, 0.0024, 0.2651], ["H", "2i", 0.2412, 0.2049, 0.5427], ["H", "2i", 0.2964, 0.0482, 0.6542], ["H", "2i", 0.3004, 0.7838, 0.3935], ["H", "2i", 0.2792, 0.287, 0.0954], ["H", "2i", 0.3317, 0.098, 0.9126], ["H", "2i", 0.3495, 0.803, 0.5606], ["H", "2i", 0.4229, 0.9242, 0.8835], ["H", "2i", 0.4219, 0.3065, 0.9404]], "relaxed_in": "r²SCAN+rVV10", "starting_structure": "a measured one from the Crystallography Open Database"}, "values": {"refractive_index_at_long_wavelengths": 1.51, "electronic_permittivity": 2.29, "refractive_index_at_589_nm": 1.52, "refractive_index_at_589_nm_by_polarisation": {"at 28° from a": 1.47, "at 15° from c": 1.54, "at 25° from b": 1.55}, "birefringence_at_long_wavelengths": 0.071, "birefringence_at_589_nm": 0.074, "abbe_number": 86, "onset_of_direct_absorption_at_1_per_μm_eV": 5.95, "onset_above_band_gap_eV": 1.83, "onset_of_direct_absorption_at_10_per_μm_eV": 6.84, "direct_absorption_at_589_nm_per_μm": 0, "efficiency_of_an_ideal_solar_cell_0.5_μm_thick_by_direct_absorption_percent": 0.0}, "ground_state": {"method": "r²SCAN+rVV10", "program": "dft", "energy_above_hull_meV_per_atom": 39, "magnetic_order": "ferromagnetic", "kind_of_order_is_decided_in_this_method": false}, "notes_on_the_results": {"notes": ["Every transition is moved up by 2.82 eV, which makes the least direct gap 4.12 eV, as in HSE06. That is also its band gap, to within 0.02 eV.", "The transition across r²SCAN+rVV10's least direct gap, at the zone-boundary point k = (0, 0.5, −0.5), is forbidden or nearly so: its Kane energy 2|p|²/m is under 0.01 eV. No transition at that point up to 3.0 eV higher has a mean Kane energy of 1 eV.", "Direct absorption that is under 1 per μm, but can still matter in a thick piece, begins at the least direct gap of 4.12 eV.", "Some polarisation reaches 1 per μm at 5.93 eV, and each has done so by 6.32 eV. But they don't all reach it at once until 8.77 eV.", "Up to 11 eV, the mean ε₂, smoothed by 0.1 eV, has peaks of 0.28 at 6.8 eV and 1.7 at 9.6 eV.", "The shift exceeds the gap that it corrects, so the strength of the absorption near the edge is uncertain. Where that absorption is strong, the index is uncertain too, even at long wavelengths. In a magnet one shift for all transitions is crude, and those within an ion's own shell, which colour many such crystals, are missing.", "The remaining notes are on the crystal's structure and ground state.", "The magnetic order is undecided, since the lowest states are too close to rank with confidence. The spins lie 7.4 Å or more apart and hardly couple, so they would be paramagnetic at all but the lowest temperatures."]}, "run_times": {"this_property": ["HSE06 single point with band energies (59 atoms, 18 k-points, bands at 6 k-points, spin-polarised): 93 s on 32 vCPUs (AMD EPYC).", "r²SCAN+rVV10 single point with independent-particle optics, 2 runs (59 atoms, 80 k-points, spin-polarised): 3.5 min (1 k-point for the optics, 71 empty bands) and 28 min (140 empty bands, k·p interpolation between the k-points) on 16 vCPUs (AMD EPYC).", "Together these used 9.4 vCPU-hours."]}}